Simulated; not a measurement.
{"formula": "VMn3P4", "space_group": "Pm", "property": "relaxed structure and formation energy", "method": {"name": "r²SCAN", "program": "dft", "known_error": "On magnetic metals in our tests, it missed measured formation enthalpies by 0.08 eV per atom and volumes by 2% on average. Its competing phases and elements may have used any of our builds. Put on one zero, their energies agreed within 0.13 meV per atom in nine of ten, but about one magnetic run in fifty ended in another state."}, "notes": ["A learned potential took the relaxation's first steps, and DFT finished it. No distortion of lower symmetry was looked for, except any that an order of spins or orbitals brings, so the crystal may be unstable against one.", "The hull is built from a list of measured and predicted phases of these elements, in the same method. Most of those were relaxed by a learned potential and then loosely by DFT, which in a few left the potential's cell as it was.", "In our tests the cohesive energies of 22 transition metals missed by 0.4 eV per atom on average, and a compound carries its elements' errors in proportion.", "The states at the Fermi level are averaged over about 0.1 eV.", "A label such as Mn1 counts that element's sites, in the structure's order.", "The formation energy is relative to bcc V, antiferromagnetic δ-Mn (lower in r²SCAN than its usual form) and black P (measured enthalpies usually start from red P or else from white P, which lies higher).", "Our list of phases has no other structure of this formula, so none was compared.", "The relaxed crystal is itself among the listed phases, one from the Materials Project.", "r²SCAN can give a metal moments that are too large, or that the real one lacks, and can choose the wrong order."], "values": {"formation_energy_eV_per_atom": -0.638, "energy_above_hull_meV_per_atom": 10, "cohesive_energy_eV_per_atom": 4.13, "band_gap_eV": 0.0, "states_at_fermi_level_per_eV_per_atom": 0.42, "unenhanced_sommerfeld_coefficient_mJ_per_K2_per_mol_of_atoms": 0.99, "density_g_per_cm3": 5.29, "volume_Å3_per_atom": 13.32, "magnetic_order": "antiferromagnetic", "kind_of_order_is_decided_in_this_method": true, "net_moment_μB_per_formula_unit": 0.0, "dimensions_of_bonding": 3, "is_polar": true, "nearest_neighbours_Å": {"Mn–P": 2.32, "V–P": 2.36}, "neighbours": {"V": "6 P at 2.36 to 2.48 Å, 4 Mn (1 at 2.75, 1 at 2.76 and 2 at 2.96 Å) and 2 V at 3.28 Å [VP₆ octahedron, angles 73 to 103°]", "Mn1 and Mn3": "6 P at 2.34 to 2.48 Å, 2 V at 2.75 to 2.96 Å and 2 Mn at 2.75 to 2.98 Å [MnP₆ octahedron, angles 73 to 103°]", "Mn2": "6 P at 2.32 to 2.44 Å and 4 Mn (2 at 2.75 and 2 at 2.98 Å) [MnP₆ octahedron, angles 73 to 102°]", "P1 and P2": "5 Mn at 2.34 to 2.48 Å and 1 V at 2.36 to 2.48 Å", "P3 and P4": "4 Mn at 2.32 to 2.46 Å and 2 V at 2.41 to 2.42 Å"}, "lowest_mixture_of_other_formulas": [{"formula": "MnP", "space_group": "Pnma", "share_of_atoms": 0.75, "formation_energy_eV_per_atom": -0.558, "structure_is_from": "the Materials Project"}, {"formula": "VP", "space_group": "P6_3/mmc", "share_of_atoms": 0.25, "formation_energy_eV_per_atom": -0.918, "structure_is_from": "the Materials Project"}], "energy_above_that_mixture_meV_per_atom": 10}, "structure": {"cell": {"a": 5.401, "b": 3.283, "c": 6.008, "beta": 90.09}, "sites": [["V", "1a", 0, 0, 0], ["Mn", "1a", 0.4991, 0, 0.0904], ["Mn", "1b", 0.4895, 0.5, 0.5052], ["Mn", "1b", 0.9895, 0.5, 0.5897], ["P", "1a", 0.2003, 0, 0.3724], ["P", "1a", 0.6954, 0, 0.7177], ["P", "1b", 0.2944, 0.5, 0.872], ["P", "1b", 0.7845, 0.5, 0.2242]], "relaxed_in": "r²SCAN", "before_relaxation": {"source": "a calculated one from the Materials Project", "space_group": "Pm", "cell": {"a": 5.309, "b": 3.141, "c": 5.947, "beta": 90.21}, "sites": [["V", "1a", 0, 0, 0], ["Mn", "1a", 0.4965, 0, 0.1125], ["Mn", "1b", 0.4874, 0.5, 0.5036], ["Mn", "1b", 0.9871, 0.5, 0.6128], ["P", "1a", 0.1827, 0, 0.3784], ["P", "1a", 0.6789, 0, 0.7342], ["P", "1b", 0.3101, 0.5, 0.8704], ["P", "1b", 0.7982, 0.5, 0.2437]]}}, "notes_on_the_results": {"notes": ["Through its 6 P, V shares faces with 2 Mn, edges with 2 V and 4 Mn, and corners with 12 Mn. Through its 6 P, Mn1 shares faces with 2 V, edges with 6 Mn, and corners with 4 V and 8 Mn (Mn–P–Mn 125 to 137°). Through its 6 P, Mn2 shares faces with 2 Mn, edges with 6 Mn, and corners with 8 V and 4 Mn (Mn–P–Mn 127 to 128°). Through its 6 P, Mn3 shares faces with 2 Mn, edges with 4 V and 2 Mn, and corners with 12 Mn (Mn–P–Mn 125 to 137°)."]}, "run_times": {"relaxation_and_ground_state": ["r²SCAN single point (8 atoms, 90 k-points, spin-polarised): 8 s on 4 vCPUs (AMD EPYC).", "r²SCAN single point (8 atoms, 840 k-points, spin-polarised): 3 s on one H100 GPU.", "r²SCAN relaxation (8 atoms, 400 k-points, spin-polarised, 7 steps): 5 s on one H100 GPU.", "r²SCAN single point, 22 runs (8 atoms): from 13 s (320 k-points, light settings) to 58 s (320 k-points, spin-polarised, light settings) on 4 vCPUs (AMD EPYC), summing to 9.5 min.", "r²SCAN single point, 27 runs (spin-polarised): from 10 s (16 atoms, 160 k-points, light settings) to 51 s (16 atoms, 480 k-points) on 16 vCPUs (AMD EPYC), summing to 8.5 min.", "r²SCAN single point, 2 runs (8 atoms, spin-polarised, light settings): 2.8 min (280 k-points) and 6.4 min (294 k-points) on 4 vCPUs (AMD EPYC).", "r²SCAN relaxation, 6 runs (spin-polarised): from 22 s (8 atoms, 336 k-points, 7 steps) to 46 s (16 atoms, 192 k-points, 7 steps) on 16 vCPUs (AMD EPYC), summing to 3.5 min.", "r²SCAN single point with band energies (16 atoms, 480 k-points, bands at 292 k-points, spin-polarised): 64 s on 16 vCPUs (AMD EPYC).", "Together these used 4.7 vCPU-hours and 9 s of an H100."]}}